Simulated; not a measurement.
{"material": "amorphous SiO₂/largely crystalline HfO₂ with an oxide layer of 50% V and 50% Y, at 3.6×10¹⁴ cations/cm²", "family": "thinner and thicker dipole layers between amorphous silica and largely crystalline hafnia", "design": {"dopant": "V", "codopant": "Y", "share": 50, "cations": 4}, "added_cations_1e14_per_cm2": {"V": 1.81, "Y": 1.81}, "method": "Learned potentials made this structure. NEP89 quenched the two films, and PET-MAD relaxed them, and then, with every mass set to 25 u, melted the middle of the stack at 5000 K, held it at 3200 K for 4.5 ps, cooled it to 1400 K in 9 ps and then to 100 K, and relaxed it. r²SCAN at 500 eV (PAW, Γ point, dipole correction) then relaxed it for up to 12 steps, towards 0.12 eV/Å. Atoms tagged 0 stayed where the potentials put them, and those tagged 2 moved as one body. The undoped stacks' and crystalline oxides' values were calculated beforehand in the DFT code, with the same PAW files. A threshold shift is the vacuum step of a blank, which is the same stack with a layer of HfO₂, less this stack's. The blank's layer has as many cations as this one. What HSE06 adds to the blank is taken from a blank with eight. No cell was tested for whether bonds still join the silica to the hafnia.", "check_against_measurements": "At this dose the method failed its check. With La, Al and Y, mean shifts from the blank were 0.165 V off, where predicting no shift gives 0.166, though the three came out in the measured order. From the stack with no layer, which wasn't the check's zero, they were 0.05 V off. The measured values were interpolated or scaled from other doses, and the other elements and quantities are unchecked at this one. No measured shift was compared for V. Measured with Y alone, in other stacks: −0.14 V for 0.1 nm of its oxide, and −0.22 V for 0.7 nm (Zheng et al., IEEE Transactions on Electron Devices, 2022).", "limits": "There is no silicon channel, gate metal or fixed charge, and the layer was put at the interface by hand. The potentials have no explicit long-range electrostatics. PET-MAD's energies favour large dipoles more than r²SCAN's do, so it probably exaggerates differences between layers. The slab's free faces can set its gap. The melt's height is fixed by an assumed volume for each oxide, which the added thickness mostly repeats.", "note": "This is one small glass. Its step scatters from glass to glass by 0.6 to 1.2 V, depending on the layer, so only the mean of many is a prediction. A state's shares are as the DFT code divides it among the atoms, and another division would give other shares.", "zero_of_the_shifts": "The blank only adds HfO₂ to HfO₂, which should shift nothing, yet its vacuum step lies 0.21 ± 0.05 V from that of the stack with no layer, for an unknown cause. So the zero of these shifts is unsure by about that much, and those from the blank were mostly more negative than the measured ones. This layer's mean shift is negative from the blank and positive from the stack with no layer, so the calculation doesn't show which way it moves a threshold.", "threshold_shift_of_all_cells_V": {"mean": -0.202, "standard_error": 0.075, "cells": 128, "mean_from_the_stack_with_no_layer": 0.011}, "r2SCAN": {"vacuum_step_hafnia_less_silica_eV": -1.976, "slab_gap_eV": 2.193, "highest_filled_state_shares": {"O": 0.94, "Si": 0.03, "Hf": 0.01, "Y": 0.02, "V": 0.0}, "lowest_empty_state_shares": {"O": 0.28, "Si": 0.0, "Hf": 0.04, "Y": 0.0, "V": 0.67}, "threshold_shift_V": 1.291, "largest_force_left_eV_per_angstrom": 0.117, "dopants": {"V": {"effective_coordination_number": 3.93, "oxygen_bond_angstrom": 1.7, "share_of_its_oxygens_on_Si": 0.25, "share_of_its_oxygens_on_Hf": 0.62}, "Y": {"effective_coordination_number": 5.42, "oxygen_bond_angstrom": 2.256, "share_of_its_oxygens_on_Si": 0.4, "share_of_its_oxygens_on_Hf": 0.6}}, "Si_O_Si_bridges": 44, "oxygens_on_one_Si": 8, "O_O_bonds": 0}, "structure_from_the_learned_potentials": {"cell_angstrom": [10.5, 10.5, 28.0], "elements": "O O O Si O Si Si Si O O O O O O Si O Si Si O O O O O O Si O Si O O Si Si Si O Si O O O Si Si O O O O O O O O Si O O O Si O Si O O O O O O Si O Si O Si O Si O Si O Si O O O O O O O Hf O O O O O O Hf Hf Hf O Hf O Hf O O Hf O O O O O O O O O O Hf O O Hf O O O O Hf O Hf Hf O O O O Hf O Hf O O Hf O O O Hf Hf O O Hf Hf Hf Hf O Hf Hf O O Hf Y V V O O O O O O O Y O", "tags": "101000111111111001111000110001010101111100111011101011100000001001110000112112112122122211111222121211211222112211112222212112211111212222212221111111111111", "positions_angstrom": [[5.947, 7.564, 11.51], [4.009, 0.845, 5.684], [1.688, 1.377, 13.117], [4.506, 9.771, 5.799], [3.148, 3.468, 6.151], [2.521, 4.906, 6.748], [3.288, 5.059, 9.709], [8.958, 2.992, 9.177], [5.957, 10.069, 12.252], [8.556, 4.753, 11.644], [9.602, 2.572, 12.766], [10.451, 9.634, 11.837], [1.821, 5.284, 10.369], [8.132, 8.63, 12.448], [6.379, 0.278, 10.841], [4.399, 2.02, 8.044], [7.486, 9.611, 5.99], [4.207, 2.102, 9.719], [4.183, 1.337, 12.854], [2.987, 1.314, 10.495], [8.027, 0.287, 10.921], [7.993, 0.663, 5.849], [10.472, 0.589, 6.233], [8.596, 8.468, 5.576], [6.512, 8.581, 12.607], [6.485, 5.37, 10.209], [9.773, 7.464, 6.132], [3.448, 8.718, 5.088], [9.188, 4.302, 8.261], [2.87, 0.832, 12.094], [3.411, 1.947, 6.746], [7.119, 4.175, 11.099], [0.634, 7.739, 5.242], [9.853, 3.802, 11.742], [2.069, 1.305, 7.404], [2.547, 9.702, 11.906], [1.36, 7.302, 12.269], [8.925, 9.457, 11.308], [1.636, 5.741, 11.921], [7.565, 3.079, 9.961], [2.666, 6.396, 6.04], [0.243, 10.16, 8.629], [9.052, 8.587, 9.93], [3.974, 3.658, 10.097], [0.468, 4.749, 12.417], [9.349, 5.873, 6.059], [5.859, 9.767, 9.717], [1.303, 8.749, 11.507], [1.173, 8.231, 9.952], [8.902, 1.745, 8.127], [5.582, 1.609, 10.442], [9.834, 4.478, 6.772], [4.06, 6.294, 10.376], [8.898, 2.188, 14.125], [10.144, 3.063, 10.312], [1.863, 9.152, 6.928], [10.144, 7.732, 7.708], [6.03, 9.548, 5.217], [9.42, 3.087, 5.967], [0.948, 4.583, 6.921], [9.185, 1.55, 6.527], [3.348, 5.159, 8.105], [5.602, 6.7, 10.203], [7.209, 9.273, 7.553], [2.166, 7.961, 5.813], [7.692, 1.128, 14.12], [10.397, 8.628, 9.024], [6.313, 3.571, 12.326], [1.078, 0.036, 7.289], [4.611, 9.432, 7.396], [5.838, 8.989, 8.351], [5.655, 7.423, 8.739], [3.426, 1.36, 15.594], [0.299, 7.97, 19.293], [1.63, 4.371, 22.86], [3.772, 9.292, 16.429], [5.602, 6.705, 16.907], [4.069, 0.862, 22.91], [7.003, 9.41, 18.833], [7.248, 4.489, 17.42], [1.665, 2.624, 20.903], [0.446, 6.565, 17.11], [1.629, 0.871, 22.856], [6.881, 7.865, 22.861], [9.998, 1.641, 15.231], [5.506, 4.365, 21.387], [0.258, 4.367, 21.385], [8.174, 6.114, 22.485], [4.472, 2.593, 17.896], [6.449, 2.66, 18.386], [8.378, 2.064, 17.986], [1.374, 6.088, 18.751], [2.831, 4.748, 18.509], [4.071, 4.364, 22.911], [5.506, 0.863, 21.388], [9.319, 0.866, 22.912], [9.832, 4.079, 16.739], [1.667, 9.615, 20.902], [8.748, 8.851, 15.736], [9.322, 4.366, 22.91], [6.249, 1.695, 16.452], [0.245, 4.326, 19.285], [9.638, 2.618, 21.095], [8.095, 3.515, 14.758], [5.734, 4.372, 19.331], [8.173, 9.613, 22.486], [9.643, 9.619, 21.097], [4.39, 2.613, 21.097], [7.065, 7.809, 15.81], [1.886, 3.844, 14.844], [6.916, 6.116, 20.901], [9.641, 6.116, 21.091], [6.357, 9.548, 16.879], [1.63, 1.909, 15.009], [5.657, 7.861, 19.294], [10.218, 2.626, 18.359], [8.172, 2.616, 22.487], [4.391, 9.612, 21.094], [6.917, 9.61, 20.904], [6.881, 4.368, 22.857], [1.631, 7.864, 22.854], [4.555, 0.578, 17.005], [1.667, 6.112, 20.898], [9.872, 8.218, 17.358], [2.725, 7.726, 18.536], [4.391, 6.113, 21.094], [0.255, 0.869, 21.387], [5.971, 0.715, 19.077], [3.176, 0.566, 18.59], [8.765, 9.874, 18.221], [1.734, 9.707, 18.771], [2.767, 2.791, 18.777], [9.323, 7.864, 22.907], [7.958, 7.406, 18.046], [0.258, 7.865, 21.382], [5.509, 7.863, 21.387], [2.922, 6.113, 22.483], [2.921, 2.615, 22.486], [4.071, 7.863, 22.911], [6.521, 6.128, 18.687], [2.922, 9.612, 22.485], [6.915, 2.614, 20.904], [6.878, 0.864, 22.857], [3.743, 7.472, 16.868], [5.654, 2.352, 13.929], [3.14, 4.954, 14.487], [8.403, 4.585, 16.104], [8.293, 6.178, 15.544], [2.967, 5.344, 12.801], [6.161, 8.134, 14.115], [2.952, 6.395, 15.425], [4.593, 4.229, 14.743], [0.795, 9.575, 17.08], [0.472, 0.934, 19.285], [8.17, 0.471, 16.283], [1.436, 2.454, 17.319]]}, "structure_after_r2SCAN": {"cell_angstrom": [10.5, 10.5, 28.0], "elements": "O O O Si O Si Si Si O O O O O O Si O Si Si O O O O O O Si O Si O O Si Si Si O Si O O O Si Si O O O O O O O O Si O O O Si O Si O O O O O O Si O Si O Si O Si O Si O Si O O O O O O O Hf O O O O O O Hf Hf Hf O Hf O Hf O O Hf O O O O O O O O O O Hf O O Hf O O O O Hf O Hf Hf O O O O Hf O Hf O O Hf O O O Hf Hf O O Hf Hf Hf Hf O Hf Hf O O Hf Y V V O O O O O O O Y O", "tags": "101000111111111001111000110001010101111100111011101011100000001001110000112112112122122211111222121211211222112211112222212112211111212222212221111111111111", "positions_angstrom": [[5.842, 7.589, 11.495], [4.009, 0.845, 5.684], [1.594, 1.322, 13.057], [4.506, 9.771, 5.799], [3.148, 3.468, 6.151], [2.521, 4.906, 6.748], [3.256, 5.038, 9.7], [8.94, 2.991, 9.163], [5.928, 10.111, 12.238], [8.512, 4.708, 11.661], [9.567, 2.545, 12.791], [10.401, 9.567, 11.856], [1.779, 5.256, 10.339], [8.053, 8.608, 12.41], [6.372, 0.296, 10.821], [4.399, 2.02, 8.044], [7.486, 9.611, 5.99], [4.175, 2.084, 9.705], [4.087, 1.284, 12.821], [2.953, 1.267, 10.452], [8.019, 0.299, 10.927], [7.993, 0.663, 5.849], [10.472, 0.589, 6.233], [8.596, 8.468, 5.576], [6.436, 8.603, 12.568], [6.446, 5.379, 10.246], [9.773, 7.464, 6.132], [3.448, 8.718, 5.088], [9.188, 4.302, 8.261], [2.793, 0.781, 12.044], [3.411, 1.947, 6.746], [7.08, 4.152, 11.084], [0.634, 7.739, 5.242], [9.811, 3.764, 11.746], [2.069, 1.305, 7.404], [2.498, 9.652, 11.884], [1.329, 7.25, 12.262], [8.882, 9.437, 11.293], [1.594, 5.694, 11.892], [7.529, 3.095, 9.915], [2.666, 6.396, 6.04], [0.243, 10.16, 8.629], [9.02, 8.593, 9.908], [3.916, 3.631, 10.106], [0.429, 4.713, 12.403], [9.349, 5.873, 6.059], [5.868, 9.765, 9.716], [1.256, 8.696, 11.501], [1.135, 8.202, 9.946], [8.902, 1.745, 8.127], [5.557, 1.612, 10.422], [9.834, 4.478, 6.772], [4.017, 6.28, 10.36], [8.807, 2.128, 14.105], [10.101, 3.022, 10.324], [1.863, 9.152, 6.928], [10.144, 7.732, 7.708], [6.03, 9.548, 5.217], [9.42, 3.087, 5.967], [0.948, 4.583, 6.921], [9.185, 1.55, 6.527], [3.348, 5.159, 8.105], [5.554, 6.7, 10.194], [7.209, 9.273, 7.553], [2.166, 7.961, 5.813], [7.611, 1.063, 14.067], [10.375, 8.633, 9.015], [6.275, 3.499, 12.287], [1.078, 0.036, 7.289], [4.611, 9.432, 7.396], [5.838, 8.989, 8.351], [5.655, 7.423, 8.739], [3.271, 1.246, 15.542], [0.073, 7.903, 19.229], [1.4, 4.314, 22.795], [3.613, 9.192, 16.38], [5.41, 6.644, 16.85], [3.838, 0.805, 22.845], [6.816, 9.34, 18.776], [7.078, 4.433, 17.351], [1.435, 2.568, 20.839], [0.282, 6.52, 17.032], [1.398, 0.814, 22.792], [6.651, 7.809, 22.796], [9.874, 1.574, 15.237], [5.276, 4.308, 21.322], [0.028, 4.311, 21.32], [7.944, 6.057, 22.42], [4.281, 2.523, 17.821], [6.259, 2.608, 18.307], [8.196, 2.018, 17.93], [1.158, 6.016, 18.687], [2.621, 4.676, 18.496], [3.841, 4.307, 22.846], [5.276, 0.806, 21.323], [9.089, 0.81, 22.848], [9.675, 4.062, 16.691], [1.437, 9.559, 20.838], [8.547, 8.797, 15.69], [9.092, 4.309, 22.846], [6.073, 1.617, 16.387], [-0.004, 4.275, 19.221], [9.408, 2.562, 21.03], [7.952, 3.431, 14.732], [5.539, 4.316, 19.262], [7.942, 9.557, 22.421], [9.412, 9.562, 21.032], [4.159, 2.557, 21.032], [6.87, 7.759, 15.759], [1.815, 3.741, 14.796], [6.686, 6.06, 20.837], [9.41, 6.06, 21.026], [6.181, 9.491, 16.834], [1.5, 1.812, 14.953], [5.449, 7.797, 19.23], [10.046, 2.569, 18.268], [7.941, 2.559, 22.423], [4.161, 9.556, 21.03], [6.687, 9.554, 20.839], [6.651, 4.311, 22.793], [1.4, 7.808, 22.789], [4.387, 0.49, 16.962], [1.437, 6.056, 20.834], [9.676, 8.154, 17.286], [2.513, 7.657, 18.501], [4.161, 6.057, 21.03], [0.025, 0.813, 21.322], [5.778, 0.655, 19.008], [2.989, 0.486, 18.539], [8.579, 9.812, 18.182], [1.536, 9.641, 18.712], [2.598, 2.713, 18.731], [9.092, 7.807, 22.842], [7.773, 7.343, 18.009], [0.028, 7.808, 21.318], [5.279, 7.806, 21.323], [2.692, 6.056, 22.418], [2.691, 2.558, 22.421], [3.841, 7.806, 22.846], [6.326, 6.07, 18.616], [2.692, 9.556, 22.42], [6.684, 2.557, 20.84], [6.648, 0.808, 22.793], [3.543, 7.39, 16.838], [5.571, 2.271, 13.869], [3.07, 4.85, 14.443], [8.242, 4.539, 16.044], [8.12, 6.136, 15.498], [2.924, 5.254, 12.761], [6.031, 8.159, 14.066], [2.836, 6.284, 15.373], [4.527, 4.133, 14.706], [0.606, 9.514, 17.024], [0.278, 0.879, 19.223], [7.99, 0.417, 16.236], [1.282, 2.386, 17.258]]}, "run_times": ["melt and quench of 2 cells with the learned potential PET-MAD, 64 runs (156 atoms): 1,928 to 7,287 s each on 4 vCPUs (AMD EPYC, Intel Xeon).", "r²SCAN relaxation, 128 runs (156 atoms): 80 to 894 s each on 16 vCPUs (AMD EPYC, Intel Xeon).", "HSE06 single point, 4 runs (156 atoms): 507 to 569 s each on 16 vCPUs (AMD EPYC)."]}